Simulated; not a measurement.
{"formula": "CaCu6As4", "space_group": "I4/mmm", "property": "Bader charges", "method": {"name": "r²SCAN, with Bader's analysis of the density", "program": "our DFT code", "known_error": "In our tests on over 100 crystals, our DFT code's and VASP's mean charges of an element differed by 0.01 e in the median, and by about 0.3 e at most, in perchlorates, where our DFT code's match a calculation with all the electrons."}, "notes": ["Sites are numbered by element in the order of the structure's list, and are given only where an element's atoms differ by 0.05 e or more.", "A Bader charge is not an oxidation state: in a salt it's usually smaller, and in an alloy it also counts how the atoms share the space.", "Our own script averages the atoms' charges, and gives any maximum of the density on a bond between two like atoms of a non-metal or metalloid to those atoms.", "Electrons between the atoms, as in an electride, count as an atom's unless the density has a maximum there."], "structure": {"cell": {"a": 4.078, "c": 21.478}, "sites": [["Ca", "2a", 0, 0, 0], ["Cu", "4d", 0, 0.5, 0.25], ["Cu", "8g", 0, 0.5, 0.1205], ["As", "4e", 0, 0, 0.1863], ["As", "4e", 0, 0, 0.441]], "relaxed_in": "r²SCAN", "starting_structure": "a calculated one from the Alexandria database"}, "values": {"mean_charges_e": {"Ca": 1.43, "Cu": 0.22, "As": -0.69}, "charges_of_unlike_sites_e": {"Cu1": 0.28, "Cu2": 0.2, "As1": -0.59, "As2": -0.79}, "mean_basin_volumes_Å3": {"Ca": 13.6, "Cu": 13.5, "As": 21.0}}, "ground_state": {"method": "r²SCAN", "program": "our DFT code", "energy_above_hull_meV_per_atom": 17, "magnetic_order": "none"}, "run_times": {"this_property": ["Our DFT code, r²SCAN single point with Bader charges (11 atoms, 576 k-points): 23 s on 4 vCPUs (AMD EPYC)."]}}